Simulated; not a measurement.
{"formula": "Y2Cr2O7", "space_group": "I4_1/a", "property": "phonon spectrum", "method": {"name": "harmonic phonons by finite displacements in r²SCAN+U", "program": "The DFT code for the forces and phonopy 4.13 for the interpolation, with our own scripts for the force constants and sums", "known_error": "In our tests of r²SCAN on magnetic insulators, mostly with a U, the highest optical frequency at Γ, without any longitudinal shift, was typically 1% from the measured one and at worst 35% (17 crystals), and the entropy, which lacks the spins' part, up to 22% too low (4)."}, "notes": ["The force constants are from frozen waves at 4 distinct wavevectors, on a superlattice that is at least 14 Å across.", "The LO–TO splitting is from Born charges and ε∞ found by perturbation theory with PBEsol+U, on the crystal as relaxed in PBEsol+U, with a U of 2.8 eV on Cr, so the longitudinal modes and the highest frequency are less sure than the rest.", "The sums over the modes are given whether or not the crystal survives to each temperature, and leave out anharmonicity, thermal expansion and the spins' part.", "An instability between the calculated wavevectors could be missed, as could a weak one to a uniform strain.", "The Debye temperature is that of a Debye spectrum with the same mean frequency, and can lie far from the usual one, which rests on the sound waves.", "The dispersion's lines are in the reciprocal axes of the conventional cell, and run from Γ up to the wave that doubles the primitive cell. A point with * is interpolated, which is least sure for the lowest branches, and can make a real mode imaginary. At ζ = 0 the longitudinal modes have their shift for that direction.", "Wavevectors q are in the reciprocal axes of the conventional cell.", "The remaining notes are on the crystal's structure and ground state.", "r²SCAN+U can choose the wrong magnetic order, or give one to a crystal that really has none."], "caution": "The crystal's structure or ground state is in some doubt; see the notes after the results.", "values": {"has_imaginary_modes": false, "highest_frequency_cm-1": 733, "optical_frequencies_at_gamma_cm-1": [30, 30, 55, 95, 95, 95, 97, 125, 125, 129, 176, 183, 188, 188, 241, 251, 251, 264, 267, 279, 279, 295, 298, 300, 300, 306, 309, 309, 318, 334, 352, 363, 363, 367, 396, 400, 403, 403, 442, 444, 444, 469, 481, 481, 483, 486, 490, 511, 511, 516, 548, 548, 556, 570, 597, 597, 597, 604, 606, 606, 708, 708, 710], "frequencies_at_zone_boundary_cm-1": {"q = (1/2, 0, 1/2)": [48, 68, 75, 81, 88, 100, 111, 116, 132, 138, 147, 162, 173, 206, 207, 213, 219, 220, 230, 236, 244, 245, 253, 276, 285, 289, 292, 293, 300, 316, 317, 321, 341, 351, 364, 371, 381, 387, 388, 411, 420, 427, 446, 450, 457, 464, 467, 480, 493, 495, 495, 501, 523, 562, 582, 584, 591, 592, 597, 607, 614, 615, 645, 715, 718, 722], "q = (1/2, 1/2, 0)": [54, 54, 83, 83, 105, 105, 121, 121, 135, 135, 183, 183, 193, 193, 206, 206, 212, 212, 242, 242, 249, 249, 254, 254, 270, 270, 295, 295, 312, 312, 314, 314, 343, 343, 346, 346, 386, 386, 405, 405, 411, 411, 443, 443, 463, 463, 471, 471, 490, 490, 504, 504, 544, 544, 578, 578, 598, 598, 604, 604, 615, 615, 680, 680, 728, 728], "q = (0, 0, 1)": [58, 58, 89, 89, 92, 92, 112, 112, 145, 145, 169, 169, 185, 185, 214, 214, 215, 215, 242, 242, 253, 253, 262, 262, 272, 272, 290, 290, 300, 300, 320, 320, 340, 340, 367, 367, 400, 400, 407, 407, 421, 421, 440, 440, 458, 458, 472, 472, 478, 478, 502, 502, 543, 543, 574, 574, 599, 599, 610, 610, 610, 610, 681, 681, 730, 730]}, "dispersion_cm-1": {"(ζ, 0, 0)": {"ζ = 0": [0, 0, 0, 30, 31, 55, 95, 95, 97, 98, 125, 129, 153, 176, 183, 187, 193, 241, 251, 251, 264, 267, 279, 295, 298, 298, 300, 300, 306, 309, 313, 318, 334, 352, 363, 363, 367, 396, 400, 403, 442, 444, 444, 469, 480, 481, 483, 486, 490, 511, 511, 516, 522, 548, 556, 570, 597, 597, 597, 597, 604, 606, 630, 708, 708, 710], "ζ = 1/2*": [52, 64, 75, 80, 88, 100, 111, 115, 129, 156, 162, 172, 178, 182, 189, 210, 214, 215, 230, 235, 238, 256, 260, 283, 286, 287, 294, 297, 307, 308, 312, 328, 346, 350, 360, 375, 381, 383, 402, 403, 411, 427, 432, 456, 458, 464, 469, 485, 486, 491, 504, 506, 520, 560, 576, 583, 589, 593, 596, 607, 614, 616, 651, 703, 717, 728], "ζ = 1": [58, 58, 89, 89, 92, 92, 112, 112, 145, 145, 169, 169, 185, 185, 214, 214, 215, 215, 242, 242, 253, 253, 262, 262, 272, 272, 290, 290, 300, 300, 320, 320, 340, 340, 367, 367, 400, 400, 407, 407, 421, 421, 440, 440, 458, 458, 472, 472, 478, 478, 502, 502, 543, 543, 574, 574, 599, 599, 610, 610, 610, 610, 681, 681, 730, 730]}, "(ζ, ζ, 0)": {"ζ = 0": [0, 0, 0, 30, 31, 55, 95, 95, 97, 98, 125, 129, 153, 176, 183, 187, 193, 241, 251, 251, 264, 267, 279, 295, 298, 298, 300, 300, 306, 309, 313, 318, 334, 352, 363, 363, 367, 396, 400, 403, 442, 444, 444, 469, 480, 481, 483, 486, 490, 511, 511, 516, 522, 548, 556, 570, 597, 597, 597, 597, 604, 606, 630, 708, 708, 710], "ζ = 1/4*": [39, 55, 63, 69, 69, 96, 112, 116, 118, 138, 149, 158, 178, 181, 185, 193, 204, 225, 232, 241, 248, 264, 265, 268, 278, 280, 300, 303, 310, 314, 316, 334, 336, 358, 359, 365, 370, 386, 388, 394, 430, 441, 446, 456, 463, 471, 475, 483, 486, 499, 507, 519, 520, 562, 562, 579, 589, 598, 601, 605, 606, 614, 648, 701, 718, 718], "ζ = 1/2": [54, 54, 83, 83, 105, 105, 121, 121, 135, 135, 183, 183, 193, 193, 206, 206, 212, 212, 242, 242, 249, 249, 254, 254, 270, 270, 295, 295, 312, 312, 314, 314, 343, 343, 346, 346, 386, 386, 405, 405, 411, 411, 443, 443, 463, 463, 471, 471, 490, 490, 504, 504, 544, 544, 578, 578, 598, 598, 604, 604, 615, 615, 680, 680, 728, 728]}, "(0, 0, ζ)": {"ζ = 0": [0, 0, 0, 30, 30, 55, 95, 95, 97, 105, 125, 125, 151, 176, 187, 187, 188, 251, 251, 254, 264, 267, 279, 279, 295, 300, 300, 303, 306, 309, 309, 318, 334, 355, 363, 363, 367, 396, 403, 403, 442, 444, 444, 469, 481, 481, 483, 485, 489, 511, 511, 512, 516, 548, 548, 570, 597, 597, 597, 604, 606, 606, 628, 708, 708, 710], "ζ = 1/2*": [42, 42, 64, 64, 73, 101, 112, 112, 116, 122, 148, 148, 173, 189, 189, 199, 203, 223, 223, 241, 263, 263, 263, 270, 274, 282, 282, 290, 307, 331, 332, 340, 340, 352, 352, 365, 380, 382, 402, 402, 434, 442, 442, 458, 462, 472, 480, 481, 481, 491, 501, 501, 548, 548, 553, 584, 592, 599, 599, 610, 610, 610, 644, 708, 720, 720], "ζ = 1": [58, 58, 89, 89, 92, 92, 112, 112, 145, 145, 169, 169, 185, 185, 214, 214, 215, 215, 242, 242, 253, 253, 262, 262, 272, 272, 290, 290, 300, 300, 320, 320, 340, 340, 367, 367, 400, 400, 407, 407, 421, 421, 440, 440, 458, 458, 472, 472, 478, 478, 502, 502, 543, 543, 574, 574, 599, 599, 610, 610, 610, 610, 681, 681, 730, 730]}}, "density_of_states": {"bin_width_cm-1": 40, "percent_of_modes": [0, 5, 6, 4, 7, 7, 8, 9, 6, 6, 5, 8, 7, 3, 7, 5, 1, 2, 2]}, "mean_frequency_cm-1": 358, "mean_frequency_by_element_cm-1": {"Y": 162, "Cr": 296, "O": 432}, "debye_temperature_of_the_mean_frequency_K": 687, "widest_gap_cm-1": 9, "branch_groups": [{"branches": 62, "range_cm-1": [0, 619], "kinetic_energy_percent": {"O": 62, "Y": 19, "Cr": 19}}, {"branches": 4, "range_cm-1": [628, 733], "kinetic_energy_percent": {"O": 94}}], "zero_point_energy_meV_per_atom": 66.6, "vibrational_free_energy_meV_per_atom": {"50 K": 66, "100 K": 65, "200 K": 56, "298 K": 40, "600 K": -45, "1000 K": -213}, "vibrational_entropy_J_per_K_mol_atoms": {"50 K": 1.3, "100 K": 4.6, "200 K": 12.2, "298 K": 19.0, "600 K": 34.0, "1000 K": 46.1}, "isochoric_heat_capacity_J_per_K_mol_atoms": {"50 K": 2.7, "100 K": 7.2, "200 K": 14.9, "298 K": 19.1, "600 K": 23.2, "1000 K": 24.3}, "isochoric_specific_heat_at_298_K_J_per_g_K": 0.533, "mean_on_site_force_constant_N_per_m": {"Y": 212, "Cr": 325, "O": 200}, "rms_displacement_along_one_axis_at_298_K_Å": {"Y": 0.097, "Cr": 0.065, "O": 0.075}, "rms_displacement_along_one_axis_at_0_K_Å": {"Y": 0.042, "Cr": 0.038, "O": 0.054}, "rms_displacement_by_axis_at_298_K_Å": {"Y": {"c": 0.095, "perpendicular to c": 0.097}, "Cr": {"c": 0.065, "perpendicular to c": 0.065}, "O": {"c": 0.074, "perpendicular to c": 0.076}}}, "structure": {"origin_choice": 2, "cell": {"a": 7.036, "c": 9.936}, "sites": [["Y", "8c", 0, 0, 0], ["Cr", "8d", 0, 0, 0.5], ["O", "4a", 0, 0.25, 0.125], ["O", "8e", 0, 0.25, 0.422], ["O", "16f", 0.2021, 0.0471, 0.6306]], "relaxed_in": "r²SCAN+U (U = 1 eV on Cr)", "starting_structure": "a calculated one from the Alexandria database"}, "ground_state": {"method": "r²SCAN+U", "program": "dft", "energy_above_hull_meV_per_atom": 38, "magnetic_order": "ferromagnetic"}, "notes_on_the_results": {"notes": ["The optical frequencies at Γ are without the shift of the longitudinal modes, which takes none above the highest.", "The zone's boundary is listed only where a wave doubles the cell. The softest mode there has 98% of its kinetic energy on Y. Y moves furthest.", "The forces are those of its calculated ferromagnetic order at 0 K.", "The remaining notes are on the crystal's structure and ground state.", "Learned potentials relaxed some other structures of this formula and put them higher, and DFT didn't calculate them, so one may still be lower.", "In our tests on oxides of tetravalent or pentavalent Cr, so narrow a gap in r²SCAN with a U was typically a quarter of HSE06's. So it may be several times too narrow, though the only one that we could set against measurement was too wide."]}, "run_times": {"this_property": ["r²SCAN+U single point, 84 runs (spin-polarised): from 16 s (22 atoms, 6×6×6 k-mesh) to 6.2 min (44 atoms, 108 k-points) on 16 vCPUs, summing to 3.3 h.", "PBEsol+U single point, 10 runs (22 atoms, spin-polarised): from 5 s (3×3×3 k-mesh, light settings) to 79 s (4×4×4 k-mesh) on 4 vCPUs (Intel Xeon), summing to 5.1 min.", "PBEsol+U single point (22 atoms, 6×6×6 k-mesh, spin-polarised): 12 s on 16 vCPUs (AMD EPYC).", "PBEsol+U search for the lowest filling of the orbitals, 2 runs (22 atoms, 2×2×2 k-mesh, spin-polarised, light settings): 6 to 81 s each on 4 vCPUs (Intel Xeon).", "PBEsol+U relaxation, 2 runs (22 atoms, spin-polarised): 12 s (4×4×4 k-mesh, 7 steps) and 14 s (192 k-points, 2 steps) on 16 vCPUs (AMD EPYC).", "PBEsol+U single point with band energies, 3 runs (22 atoms, 192 k-points, spin-polarised): from 11 s (bands at 29 k-points) to 59 s (bands at 78 k-points) on 16 vCPUs, summing to 83 s.", "PBEsol+U DFPT permittivity and Born charges with their ground state (22 atoms, 192 k-points, further k-points of its own for the field's response, spin-polarised): 2.9 min on 16 vCPUs (Intel Xeon).", "phonopy, phonon spectrum and thermal properties from given force constants (22 atoms): 11 s on 4 vCPUs (AMD EPYC).", "phonopy, phonon density of states from given force constants (22 atoms): 5 s on 4 vCPUs (AMD EPYC).", "phonopy, phonon dispersion from given force constants (22 atoms): 1 s on 4 vCPUs (AMD EPYC).", "Together these used 54 vCPU-hours."]}}